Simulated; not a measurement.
{"series": "CCH2CH2CCCHCHC* → CCH2CH2C* + CCHCHC*, on the clean faces of conductors", "what_changes": "the face", "about": "These values are gathered from the members' own records, and the series may have further members that aren't given here. A pair of members is compared in the methods that have both. The methods disagree on it if two put it in opposite orders, each by more than any stated margin, and it's otherwise too close to tell if one is within that margin. Signs are counted likewise. A percentage is null where the mean size is within the margin. Agreement between methods doesn't show that they're right.", "quantities": [{"quantity": "the reaction's energy, in eV", "methods_and_checks": ["Plane-wave PAW DFT. rev-vdW-DF2 made the structures and vibrations, from starts that learned potentials proposed, and r²SCAN+rVV10, optB88-vdW and RPBE are single points on those structures. optB88-vdW is close kin to rev-vdW-DF2, so their agreement shows little, and RPBE has no dispersion, so it binds large fragments too weakly. A star marks what is adsorbed. Each fragment is alone in its cell on a clean face, where a film that grows is crowded and rough. Energies are electronic, with no zero-point energy unless they say so. Against 9 binding energies of H, O and small molecules on Ru, Rh and Ir, derived from measurements, the mean absolute error was 0.33 eV (29% of the mean size) in rev-vdW-DF2, 0.49 (43%) in r²SCAN+rVV10, 0.33 (29%) in optB88-vdW and 0.29 (25%) in RPBE. In rev-vdW-DF2, all of them were too strong. RPBE's error is mostly that of NH₃ and two alkanes, which it binds too weakly or not at all. In rev-vdW-DF2, 7 differences between them of over 0.2 eV (0.61 on average) were 25% off, and 100% had the right sign. So rev-vdW-DF2 missed our pass mark (0.2 eV and 25%, with differences under 50% off and 85% right in sign). Trends between faces are barely tested. No measured case had a halogen, a precursor or a large ligand, or was on Mo or a compound."], "members": [{"member": "Ir(111)", "rev-vdW-DF2": -0.35, "r²SCAN+rVV10": -0.51, "optB88-vdW": -0.17, "RPBE": -0.23}, {"member": "Ru(0001)", "rev-vdW-DF2": -0.43, "r²SCAN+rVV10": -0.48, "optB88-vdW": -0.41, "RPBE": -0.5}], "agreement": {"margin": 0.05, "all methods but RPBE": {"on_each_member's_sign": {"agree": 2, "disagree": 0}, "on_each_pair's_order": {"agree": 0, "disagree": 0, "too_close_to_tell": 1}}, "all methods": {"on_each_member's_sign": {"agree": 2, "disagree": 0}, "on_each_pair's_order": {"agree": 0, "disagree": 0, "too_close_to_tell": 1}}, "r²SCAN+rVV10 against rev-vdW-DF2": {"on_each_member's_sign": {"agree": 2, "disagree": 0}, "on_each_pair's_order": {"agree": 0, "disagree": 0, "too_close_to_tell": 1}, "mean_difference": -0.105, "mean_absolute_difference_as_percent_of_the_mean_size": 26.9, "mean_absolute_difference_in_changes_between_members_as_percent_of_their_mean_size": 137.5}, "optB88-vdW against rev-vdW-DF2": {"on_each_member's_sign": {"agree": 2, "disagree": 0}, "on_each_pair's_order": {"agree": 1, "disagree": 0}, "mean_difference": 0.1, "mean_absolute_difference_as_percent_of_the_mean_size": 25.6, "mean_absolute_difference_in_changes_between_members_as_percent_of_their_mean_size": 200.0}, "RPBE against rev-vdW-DF2": {"on_each_member's_sign": {"agree": 2, "disagree": 0}, "on_each_pair's_order": {"agree": 1, "disagree": 0}, "mean_difference": 0.025, "mean_absolute_difference_as_percent_of_the_mean_size": 24.4, "mean_absolute_difference_in_changes_between_members_as_percent_of_their_mean_size": 237.5}}}, {"quantity": "the barrier, as the rise from the reactants to the highest of them, the top and the products, in eV", "methods_and_checks": ["Plane-wave PAW DFT. rev-vdW-DF2 made the structures and vibrations, from starts that learned potentials proposed, and r²SCAN+rVV10, optB88-vdW and RPBE are single points on those structures. optB88-vdW is close kin to rev-vdW-DF2, so their agreement shows little, and RPBE has no dispersion, so it binds large fragments too weakly. A star marks what is adsorbed. Each fragment is alone in its cell on a clean face, where a film that grows is crowded and rough. Energies are electronic, with no zero-point energy unless they say so. Against 15 barriers of small molecules on Ru, Rh, Ir and NiAl, derived from measurements (three are those of functionals that match molecular beams, one of them RPBE), the mean absolute error was 0.41 eV (46% of the mean size) in rev-vdW-DF2, 0.50 (55%) in r²SCAN+rVV10, 0.35 (39%) in optB88-vdW and 0.16 (18%) in RPBE. On average rev-vdW-DF2 put the 7 from the gas 0.56 eV (77%) too low, the 5 splittings on the surface 0.29 eV (31%) too low and the 3 recombinations 0.28 eV (22%) too high. In rev-vdW-DF2, 29 differences between them of over 0.2 eV (0.87 on average) were 58% off, and 86% had the right sign. So rev-vdW-DF2 missed our pass mark (0.2 eV and 25%, with differences under 50% off and 85% right in sign). RPBE met it. Trends between faces are barely tested. No measured case had a halogen, a precursor or a large ligand, or was on Mo or a silicide."], "members": [{"member": "Ir(111)", "rev-vdW-DF2": 1.54, "r²SCAN+rVV10": 1.61, "optB88-vdW": 1.6, "RPBE": 1.59}, {"member": "Ru(0001)", "rev-vdW-DF2": 0.73, "r²SCAN+rVV10": 0.77, "optB88-vdW": 0.75, "RPBE": 0.68}], "agreement": {"margin": 0.05, "all methods but RPBE": {"on_each_member's_sign": {"agree": 2, "disagree": 0}, "on_each_pair's_order": {"agree": 1, "disagree": 0}}, "all methods": {"on_each_member's_sign": {"agree": 2, "disagree": 0}, "on_each_pair's_order": {"agree": 1, "disagree": 0}}, "r²SCAN+rVV10 against rev-vdW-DF2": {"on_each_member's_sign": {"agree": 2, "disagree": 0}, "on_each_pair's_order": {"agree": 1, "disagree": 0}, "mean_difference": 0.055, "mean_absolute_difference_as_percent_of_the_mean_size": 4.8, "mean_absolute_difference_in_changes_between_members_as_percent_of_their_mean_size": 3.7}, "optB88-vdW against rev-vdW-DF2": {"on_each_member's_sign": {"agree": 2, "disagree": 0}, "on_each_pair's_order": {"agree": 1, "disagree": 0}, "mean_difference": 0.04, "mean_absolute_difference_as_percent_of_the_mean_size": 3.5, "mean_absolute_difference_in_changes_between_members_as_percent_of_their_mean_size": 4.9}, "RPBE against rev-vdW-DF2": {"on_each_member's_sign": {"agree": 2, "disagree": 0}, "on_each_pair's_order": {"agree": 1, "disagree": 0}, "mean_difference": 0.0, "mean_absolute_difference_as_percent_of_the_mean_size": 4.4, "mean_absolute_difference_in_changes_between_members_as_percent_of_their_mean_size": 12.3}}}]}